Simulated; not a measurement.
{"formula": "CaZnTi2O6", "space_group": "C2/c", "property": "shifts of the vibrations at Γ with pressure", "method": {"name": "harmonic modes at Γ, from force constants by perturbation theory in r²SCAN, in cells with 2% less and more volume, with the shape and atoms relaxed", "program": "The DFT code, with our own scripts for the modes and their slopes", "known_error": "In our tests on 14 insulators without moments, half of 62 measured slopes, all under 10 cm⁻¹ per GPa, were met within 0.4, and nine in ten within 1.1."}, "notes": ["A Grüneisen parameter is −d ln ν/d ln V, and a slope is that times the frequency over the bulk modulus, both at zero pressure and 0 K.", "In our tests, two codes' Grüneisen parameters differed by up to 0.15 for lines above 170 cm⁻¹, and mostly by up to 0.4 for those from 90 to 150, and none under 90 was compared. For a line near 90 cm⁻¹ that pressure softens fast, they were −5.9 and −4.4.", "Polar modes are taken at their transverse frequencies.", "The cell's angles change too, so the axes' changes needn't add up to the volume's.", "The remaining notes are on the crystal's structure and ground state.", "In a wide-gap oxide of Ti, V, Nb, Ta, Mo or W, the gap in r²SCAN is typically 0 to 15% below the measured edge of absorption, by our tests."], "values": {"highest_mode_slope_cm-1_per_GPa": 6.0, "highest_mode_gruneisen_parameter": 0.62, "least_gruneisen_parameter_of_modes_from_50_cm-1": -1.1, "modes": [{"frequency_cm-1": 59, "symmetry": "Bg", "allowed_in": "Raman", "gruneisen_parameter": -0.9, "slope_cm-1_per_GPa": -0.6, "kinetic_energy_and_motion": "Ca 37%, O 34%, Zn 22%"}, {"frequency_cm-1": 100, "symmetry": "Bu", "allowed_in": "infrared", "gruneisen_parameter": 1.8, "slope_cm-1_per_GPa": 2.0, "kinetic_energy_and_motion": "O 43%, Ca 34%, Zn 15%"}, {"frequency_cm-1": 110, "symmetry": "Bg", "allowed_in": "Raman", "gruneisen_parameter": -0.9, "slope_cm-1_per_GPa": -1.1, "kinetic_energy_and_motion": "Zn 59%, Ca 23%"}, {"frequency_cm-1": 113, "symmetry": "Bu", "allowed_in": "infrared", "gruneisen_parameter": -1.1, "slope_cm-1_per_GPa": -1.4, "kinetic_energy_and_motion": "O 37%, Ca 25%, Zn 21%"}, {"frequency_cm-1": 119, "symmetry": "Ag", "allowed_in": "Raman", "gruneisen_parameter": 0.3, "slope_cm-1_per_GPa": 0.3, "kinetic_energy_and_motion": "Zn 77%"}, {"frequency_cm-1": 131, "symmetry": "Bg", "allowed_in": "Raman", "gruneisen_parameter": 0.3, "slope_cm-1_per_GPa": 0.4, "kinetic_energy_and_motion": "Zn 54%, O 24%, Ca 21%"}, {"frequency_cm-1": 139, "symmetry": "Au", "allowed_in": "infrared", "gruneisen_parameter": -0.8, "slope_cm-1_per_GPa": -1.2, "kinetic_energy_and_motion": "O 56%, Ti 20%, Zn 17%"}, {"frequency_cm-1": 148, "symmetry": "Bg", "allowed_in": "Raman", "gruneisen_parameter": 1.0, "slope_cm-1_per_GPa": 1.6, "kinetic_energy_and_motion": "O 53%, Ti 35%"}, {"frequency_cm-1": 169, "symmetry": "Au", "allowed_in": "infrared", "gruneisen_parameter": 0.9, "slope_cm-1_per_GPa": 1.8, "kinetic_energy_and_motion": "Zn 43%, Ca 21%, Ti 18%"}, {"frequency_cm-1": 169, "symmetry": "Ag", "allowed_in": "Raman", "gruneisen_parameter": 0.7, "slope_cm-1_per_GPa": 1.3, "kinetic_energy_and_motion": "Ca 41%, Ti 37%, O 22%"}, {"frequency_cm-1": 172, "symmetry": "Bu", "allowed_in": "infrared", "gruneisen_parameter": 1.42, "slope_cm-1_per_GPa": 2.8, "kinetic_energy_and_motion": "O 38%, Zn 37%, Ca 15%"}, {"frequency_cm-1": 188, "symmetry": "Bu", "allowed_in": "infrared", "gruneisen_parameter": 0.42, "slope_cm-1_per_GPa": 0.9, "kinetic_energy_and_motion": "Ti 40%, O 32%, Zn 27%"}, {"frequency_cm-1": 209, "symmetry": "Ag", "allowed_in": "Raman", "gruneisen_parameter": 0.62, "slope_cm-1_per_GPa": 1.5, "kinetic_energy_and_motion": "Ti 67%, O 31%"}, {"frequency_cm-1": 210, "symmetry": "Bg", "allowed_in": "Raman", "gruneisen_parameter": 1.03, "slope_cm-1_per_GPa": 2.5, "kinetic_energy_and_motion": "O 52%, Ti 42%"}, {"frequency_cm-1": 219, "symmetry": "Bu", "allowed_in": "infrared", "gruneisen_parameter": 1.01, "slope_cm-1_per_GPa": 2.5, "kinetic_energy_and_motion": "Ca 60%, O 18%, Zn 17%"}, {"frequency_cm-1": 227, "symmetry": "Bg", "allowed_in": "Raman", "gruneisen_parameter": -0.16, "slope_cm-1_per_GPa": -0.4, "kinetic_energy_and_motion": "O 46%, Ti 30%, Ca 20%"}, {"frequency_cm-1": 237, "symmetry": "Bg", "allowed_in": "Raman", "gruneisen_parameter": 3.11, "slope_cm-1_per_GPa": 8.4, "kinetic_energy_and_motion": "O 61%, Ca 30%"}, {"frequency_cm-1": 240, "symmetry": "Ag", "allowed_in": "Raman", "gruneisen_parameter": 1.71, "slope_cm-1_per_GPa": 4.7, "kinetic_energy_and_motion": "O 55%, Ti 32%"}, {"frequency_cm-1": 246, "symmetry": "Au", "allowed_in": "infrared", "gruneisen_parameter": 1.98, "slope_cm-1_per_GPa": 5.6, "kinetic_energy_and_motion": "O 45%, Ca 36%, Ti 16%"}, {"frequency_cm-1": 255, "symmetry": "Ag", "allowed_in": "Raman", "gruneisen_parameter": 1.88, "slope_cm-1_per_GPa": 5.5, "kinetic_energy_and_motion": "O 72%, Ca 20%"}, {"frequency_cm-1": 264, "symmetry": "Au", "allowed_in": "infrared", "gruneisen_parameter": 0.72, "slope_cm-1_per_GPa": 2.2, "kinetic_energy_and_motion": "O 56%, Ti 40%"}, {"frequency_cm-1": 272, "symmetry": "Bu", "allowed_in": "infrared", "gruneisen_parameter": 1.11, "slope_cm-1_per_GPa": 3.5, "kinetic_energy_and_motion": "O 83%"}, {"frequency_cm-1": 275, "symmetry": "Ag", "allowed_in": "Raman", "gruneisen_parameter": 1.43, "slope_cm-1_per_GPa": 4.5, "kinetic_energy_and_motion": "O 42%, Ca 32%, Ti 24%"}, {"frequency_cm-1": 275, "symmetry": "Au", "allowed_in": "infrared", "gruneisen_parameter": 2.13, "slope_cm-1_per_GPa": 6.7, "kinetic_energy_and_motion": "O 70%, Ca 18%"}, {"frequency_cm-1": 284, "symmetry": "Bg", "allowed_in": "Raman", "gruneisen_parameter": 2.47, "slope_cm-1_per_GPa": 8.0, "kinetic_energy_and_motion": "Ca 52%, O 35%"}, {"frequency_cm-1": 306, "symmetry": "Bu", "allowed_in": "infrared", "gruneisen_parameter": 1.05, "slope_cm-1_per_GPa": 3.7, "kinetic_energy_and_motion": "O 61%, Ti 21%, Ca 17%"}, {"frequency_cm-1": 313, "symmetry": "Bg", "allowed_in": "Raman", "gruneisen_parameter": 0.66, "slope_cm-1_per_GPa": 2.4, "kinetic_energy_and_motion": "O 56%, Ti 26%, Zn 16%"}, {"frequency_cm-1": 319, "symmetry": "Bu", "allowed_in": "infrared", "gruneisen_parameter": 1.7, "slope_cm-1_per_GPa": 6.2, "kinetic_energy_and_motion": "O 83%"}, {"frequency_cm-1": 326, "symmetry": "Ag", "allowed_in": "Raman", "gruneisen_parameter": 1.22, "slope_cm-1_per_GPa": 4.5, "kinetic_energy_and_motion": "O 91%"}, {"frequency_cm-1": 344, "symmetry": "Au", "allowed_in": "infrared", "gruneisen_parameter": 0.53, "slope_cm-1_per_GPa": 2.1, "kinetic_energy_and_motion": "O 76%, Ti 16%"}, {"frequency_cm-1": 355, "symmetry": "Ag", "allowed_in": "Raman", "gruneisen_parameter": 1.22, "slope_cm-1_per_GPa": 5.0, "kinetic_energy_and_motion": "O 88%"}, {"frequency_cm-1": 374, "symmetry": "Bg", "allowed_in": "Raman", "gruneisen_parameter": 1.31, "slope_cm-1_per_GPa": 5.6, "kinetic_energy_and_motion": "O 86%"}, {"frequency_cm-1": 381, "symmetry": "Bu", "allowed_in": "infrared", "gruneisen_parameter": 0.81, "slope_cm-1_per_GPa": 3.5, "kinetic_energy_and_motion": "O 80%"}, {"frequency_cm-1": 392, "symmetry": "Au", "allowed_in": "infrared", "gruneisen_parameter": 0.6, "slope_cm-1_per_GPa": 2.7, "kinetic_energy_and_motion": "O 89%"}, {"frequency_cm-1": 397, "symmetry": "Bg", "allowed_in": "Raman", "gruneisen_parameter": 1.01, "slope_cm-1_per_GPa": 4.6, "kinetic_energy_and_motion": "O 93%"}, {"frequency_cm-1": 407, "symmetry": "Au", "allowed_in": "infrared", "gruneisen_parameter": 0.97, "slope_cm-1_per_GPa": 4.5, "kinetic_energy_and_motion": "O 80%, Ti 19%"}, {"frequency_cm-1": 423, "symmetry": "Ag", "allowed_in": "Raman", "gruneisen_parameter": 0.68, "slope_cm-1_per_GPa": 3.3, "kinetic_energy_and_motion": "O 75%, Ti 20%"}, {"frequency_cm-1": 428, "symmetry": "Au", "allowed_in": "infrared", "gruneisen_parameter": 0.72, "slope_cm-1_per_GPa": 3.5, "kinetic_energy_and_motion": "O 91%"}, {"frequency_cm-1": 431, "symmetry": "Bu", "allowed_in": "infrared", "gruneisen_parameter": 1.48, "slope_cm-1_per_GPa": 7.3, "kinetic_energy_and_motion": "O 77%"}, {"frequency_cm-1": 434, "symmetry": "Ag", "allowed_in": "Raman", "gruneisen_parameter": 0.69, "slope_cm-1_per_GPa": 3.4, "kinetic_energy_and_motion": "O 90%"}, {"frequency_cm-1": 447, "symmetry": "Bg", "allowed_in": "Raman", "gruneisen_parameter": 0.91, "slope_cm-1_per_GPa": 4.6, "kinetic_energy_and_motion": "O 62%, Ti 20%, Zn 18%"}, {"frequency_cm-1": 455, "symmetry": "Bu", "allowed_in": "infrared", "gruneisen_parameter": 1.08, "slope_cm-1_per_GPa": 5.6, "kinetic_energy_and_motion": "O 48%, Ti 37%"}, {"frequency_cm-1": 496, "symmetry": "Ag", "allowed_in": "Raman", "gruneisen_parameter": 0.48, "slope_cm-1_per_GPa": 2.7, "kinetic_energy_and_motion": "O 82%, Ti 18%"}, {"frequency_cm-1": 528, "symmetry": "Au", "allowed_in": "infrared", "gruneisen_parameter": 0.59, "slope_cm-1_per_GPa": 3.6, "kinetic_energy_and_motion": "Ti 65%, O 35%; stretches Ti–O"}, {"frequency_cm-1": 539, "symmetry": "Bg", "allowed_in": "Raman", "gruneisen_parameter": 0.61, "slope_cm-1_per_GPa": 3.8, "kinetic_energy_and_motion": "Ti 57%, O 41%; stretches Ti–O"}, {"frequency_cm-1": 597, "symmetry": "Bu", "allowed_in": "infrared", "gruneisen_parameter": 0.55, "slope_cm-1_per_GPa": 3.8, "kinetic_energy_and_motion": "O 75%, Ti 25%; stretches Ti–O"}, {"frequency_cm-1": 631, "symmetry": "Bu", "allowed_in": "infrared", "gruneisen_parameter": 1.0, "slope_cm-1_per_GPa": 7.2, "kinetic_energy_and_motion": "O 74%, Ti 25%; stretches Ti–O"}, {"frequency_cm-1": 642, "symmetry": "Bg", "allowed_in": "Raman", "gruneisen_parameter": 0.91, "slope_cm-1_per_GPa": 6.7, "kinetic_energy_and_motion": "O 74%, Ti 26%; stretches Ti–O"}, {"frequency_cm-1": 643, "symmetry": "Au", "allowed_in": "infrared", "gruneisen_parameter": 0.8, "slope_cm-1_per_GPa": 5.9, "kinetic_energy_and_motion": "O 78%, Ti 22%; stretches Ti–O"}, {"frequency_cm-1": 670, "symmetry": "Ag", "allowed_in": "Raman", "gruneisen_parameter": 0.67, "slope_cm-1_per_GPa": 5.1, "kinetic_energy_and_motion": "O 83%, Ti 17%; stretches Ti–O"}, {"frequency_cm-1": 683, "symmetry": "Ag", "allowed_in": "Raman", "gruneisen_parameter": 0.78, "slope_cm-1_per_GPa": 6.1, "kinetic_energy_and_motion": "O 75%, Ti 25%; stretches Ti–O"}, {"frequency_cm-1": 736, "symmetry": "Bg", "allowed_in": "Raman", "gruneisen_parameter": 0.73, "slope_cm-1_per_GPa": 6.2, "kinetic_energy_and_motion": "O 74%, Ti 26%; stretches Ti–O"}, {"frequency_cm-1": 791, "symmetry": "Au", "allowed_in": "infrared", "gruneisen_parameter": 0.53, "slope_cm-1_per_GPa": 4.8, "kinetic_energy_and_motion": "O 76%, Ti 23%; stretches Ti–O"}, {"frequency_cm-1": 792, "symmetry": "Bu", "allowed_in": "infrared", "gruneisen_parameter": 0.63, "slope_cm-1_per_GPa": 5.7, "kinetic_energy_and_motion": "O 85%; stretches Ti–O"}, {"frequency_cm-1": 825, "symmetry": "Bg", "allowed_in": "Raman", "gruneisen_parameter": 0.26, "slope_cm-1_per_GPa": 2.5, "kinetic_energy_and_motion": "O 99%; stretches Ti–O"}, {"frequency_cm-1": 828, "symmetry": "Au", "allowed_in": "infrared", "gruneisen_parameter": 0.15, "slope_cm-1_per_GPa": 1.4, "kinetic_energy_and_motion": "O 98%; stretches Ti–O"}, {"frequency_cm-1": 845, "symmetry": "Ag", "allowed_in": "Raman", "gruneisen_parameter": 0.62, "slope_cm-1_per_GPa": 6.0, "kinetic_energy_and_motion": "O 84%, Ti 16%; stretches Ti–O"}], "bulk_modulus_GPa": 87, "percent_change_of_axes_for_1_percent_of_volume": {"a": 0.33, "b": 0.42, "c": 0.24}}, "structure": {"cell": {"a": 9.318, "b": 10.58, "c": 6.095, "beta": 114.59}, "sites": [["Ca", "4e", 0, 0.1013, 0.25], ["Zn", "4e", 0, 0.7995, 0.25], ["Ti", "8f", 0.1505, 0.4185, 0.1846], ["O", "8f", 0.1033, 0.2602, 0.0761], ["O", "8f", 0.1161, 0.4509, 0.4613], ["O", "8f", 0.1348, 0.0752, 0.6763]], "relaxed_in": "r²SCAN", "starting_structure": "a calculated one from the Alexandria database"}, "ground_state": {"method": "r²SCAN", "program": "dft", "energy_above_hull_meV_per_atom": 58, "magnetic_order": "none"}, "notes_on_the_results": {"notes": ["A separate calculation of its harmonic spectrum, by frozen waves, found no imaginary mode at its own wavevectors."]}, "run_times": {"this_property": ["r²SCAN relaxation in a fixed cell, 9 runs (20 atoms, 144 k-points): from 10 s (2 steps) to 34 s (6 steps) on 16 vCPUs (AMD EPYC), summing to 3.1 min.", "r²SCAN DFPT Γ-point phonons with their ground state, 3 runs (20 atoms, 36 k-points): 43 to 48 s each on 16 vCPUs (Intel Xeon), summing to 2.3 min.", "Together these used 86 vCPU-minutes."]}}